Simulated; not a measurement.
{"formula": "Ga4As3N", "space_group": "P-43m", "property": "Raman spectrum", "method": {"name": "harmonic modes at Γ, from force constants by perturbation theory in r²SCAN", "program": "The DFT code, with our own scripts for the modes and their symmetries", "known_error": "In our tests on 8 metals, half of 23 measured Raman lines were met within 2.1%, but three were 13 to 15% off."}, "notes": ["Only a few kinds of bond are examined in naming a mode's motion, so it may also stretch others.", "The lines' areas aren't calculated.", "The k-points can move a metal's low modes far: in our tests a denser mesh raised one by half in one metal, and made a large imaginary one real in another."], "caution": "Some of these results are doubtful; see the notes after them.", "structure": {"cell": {"a": 5.374}, "sites": [["Ga", "4e", 0.2226, 0.2226, 0.2226], ["As", "3c", 0, 0.5, 0.5], ["N", "1a", 0, 0, 0]], "relaxed_in": "r²SCAN", "starting_structure": "an ordered model of a disordered alloy, made by putting other elements into a structure from the Materials Project or the Crystallography Open Database and relaxing it with the learned potential PET-OMat"}, "values": {"lines_allowed_by_symmetry": 6, "strongest_line_cm-1": null, "strongest_line_percent_of_area": null, "strongest_line_efficiency_1e-9_per_cm_per_sr": null, "total_efficiency_1e-9_per_cm_per_sr": null, "lines": [{"frequency_cm-1": 97, "symmetry": "T2", "kinetic_energy_and_motion": "Ga 65%, As 33%; bends Ga₄N groups"}, {"frequency_cm-1": 240, "symmetry": "A1", "kinetic_energy_and_motion": "Ga 100%; stretches Ga–N symmetrically"}, {"frequency_cm-1": 242, "symmetry": "T2", "kinetic_energy_and_motion": "As 74%, Ga 26%; stretches Ga–As"}, {"frequency_cm-1": 256, "symmetry": "E", "kinetic_energy_and_motion": "Ga 100%; bends Ga₄N groups"}, {"frequency_cm-1": 263, "symmetry": "T2", "kinetic_energy_and_motion": "Ga 51%, As 48%; stretches Ga–As"}, {"frequency_cm-1": 442, "symmetry": "T2", "kinetic_energy_and_motion": "N 96%; stretches Ga–N antisymmetrically"}], "optical_modes_by_where_symmetry_allows_them": {"Raman": "A1 + E", "Raman and infrared": "4T2", "neither Raman nor infrared": "2T1"}}, "ground_state": {"method": "r²SCAN", "program": "dft", "energy_above_hull_meV_per_atom": 221, "magnetic_order": "none"}, "notes_on_the_results": {"notes": ["In r²SCAN the crystal has no gap, so any laser would be in resonance.", "A separate calculation of its harmonic spectrum, by frozen waves, found no imaginary mode at its own wavevectors.", "The remaining notes are on the crystal's structure and ground state.", "The ground state's bands, in r²SCAN, touch or overlap only slightly, and that functional can close a real gap."]}, "run_times": {"this_property": ["r²SCAN DFPT Γ-point phonons with their ground state (8 atoms, 9×9×9 k-mesh): 4.0 min on 16 vCPUs (AMD EPYC)."]}}